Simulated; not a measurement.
{"material": "amorphous Hf₀.₉La₀.₁O₁.₉₅ on 4H-SiC", "family": "amorphous insulators on GaN and silicon carbide", "design": {"channel": "4H-SiC", "host": "Hf", "guest": "La", "share": 0.1, "nitrogen": 0}, "what": "one cell of amorphous Hf₀.₉La₀.₁O₁.₉₅", "formula": "Hf32La4O70", "method": "Quenched from the melt with the learned potential PET-MAD, which also gave the vibrations, and relaxed with its cell in r²SCAN (our DFT code). The gap with vibrations is from one snapshot, so its difference from the gap at rest is noisy. A gap is at Γ. It passes over one filled level for every 20 anions, and up to as many empty ones that are spread over fewer than ten atoms. The optical permittivity is from r²SCAN in VASP.", "check_against_measurements": {"summary": "Barriers for holes were compared with 18 photoemission values from three groups, mostly of simple oxides on GaN. A change of insulator within one group's values was 0.63 eV off, against 1.03 eV for predicting no change, but among the metal oxides alone it was hardly better than predicting no change. Barriers for electrons failed the same check (1.6 eV off, no better than no change), and oxynitrides, the interface's own dipole and the other properties are unchecked.", "properties": {"barrier for holes": {"bar": "missed, with an error in a change of 0.63 eV, where 0.5 was allowed and predicting no change gives 1.03", "least_change_taken_as_resolved": "0.65 eV"}}, "failed": {"barrier for electrons": "an error in a change of 1.63 eV, against a bar of 0.50 and 1.60 for predicting no change"}}, "known_limit": "Against 12 measured cases on GaN and SiC, ten of this method's conduction edges were within about 0.8 eV, as often high as low. MgO's was about 3 eV too low, and that of an oxide of Al and Ti 1.5 eV too high. So a change in the barrier for electrons between insulators was no better than predicting none.", "caveats": ["By our own rule, a cell is partly crystallised if its cations' strongest Bragg peak is over half a perfect crystal's. Glassy ones have 0.15 to 0.4 of it, and some lie between.", "The hybrid's gaps of these glasses can miss those of real films by about 2 eV either way. Silica's is 9.9 eV against a measured 8.9 (Afanas'ev and Stesmans, 2000), and MgO's barriers on GaN are 2.3 eV for holes and 0.1 for electrons, against a measured 1.2 and 2.8 (Supardan and colleagues, 2019)."], "quench_ps": 13.8, "partly_crystallised": false, "density_g_cm3": 8.746, "optical_permittivity_zz": 4.261, "gap_ev": {"r2scan": 4.603, "hse06": 5.749, "dielectric_dependent_pbe0": 6.36, "dielectric_dependent_pbe0_with_vibrations": 5.983}, "cations": {"Hf": {"anions_around": 6.375, "median_bond_angstrom": 2.102}, "La": {"anions_around": 7.5, "median_bond_angstrom": 2.499}}, "largest_force_left_ev_angstrom": 0.026, "structure_from_learned_potential": {"lattice_angstrom": [[11.201, 0.0, 0.0], [0.0, 11.201, 0.0], [0.0, 0.0, 11.201]], "sites_fractional": [["O", 0.4839, 0.0216, 0.3915], ["O", 0.4429, 0.9972, 0.0621], ["O", 0.9235, 0.8275, 0.7036], ["O", 0.5055, 0.0249, 0.7043], ["O", 0.9188, 0.6831, 0.1692], ["O", 0.4533, 0.8487, 0.5512], ["La", 0.987, 0.1496, 0.9706], ["La", 0.3335, 0.9492, 0.2366], ["Hf", 0.8468, 0.8663, 0.5354], ["O", 0.6403, 0.338, 0.383], ["Hf", 0.8442, 0.549, 0.4774], ["O", 0.078, 0.188, 0.6056], ["O", 0.6807, 0.8623, 0.1634], ["Hf", 0.1097, 0.4718, 0.9797], ["Hf", 0.693, 0.2491, 0.8701], ["O", 0.205, 0.8564, 0.0404], ["Hf", 0.5749, 0.7276, 0.1201], ["O", 0.0738, 0.6661, 0.9435], ["O", 0.1938, 0.0935, 0.0751], ["O", 0.4695, 0.5459, 0.156], ["Hf", 0.9023, 0.1525, 0.6076], ["Hf", 0.2725, 0.0001, 0.9421], ["Hf", 0.5373, 0.6872, 0.527], ["O", 0.5816, 0.8027, 0.9568], ["O", 0.4211, 0.1209, 0.8979], ["O", 0.7673, 0.0154, 0.6191], ["Hf", 0.0454, 0.6786, 0.7507], ["O", 0.671, 0.8432, 0.7707], ["O", 0.8871, 0.1755, 0.4278], ["O", 0.2479, 0.4192, 0.6216], ["Hf", 0.7818, 0.4697, 0.0305], ["O", 0.3745, 0.3921, 0.8322], ["O", 0.1432, 0.4255, 0.1657], ["O", 0.9517, 0.0509, 0.7677], ["La", 0.7941, 0.2628, 0.2521], ["O", 0.1143, 0.294, 0.9849], ["Hf", 0.1897, 0.1372, 0.4798], ["O", 0.5944, 0.1752, 0.5194], ["O", 0.8002, 0.3989, 0.5843], ["Hf", 0.4961, 0.2021, 0.3614], ["O", 0.6525, 0.5967, 0.0082], ["O", 0.5928, 0.1817, 0.2063], ["O", 0.374, 0.8658, 0.8624], ["Hf", 0.6433, 0.6725, 0.8382], ["Hf", 0.5772, 0.9869, 0.548], ["Hf", 0.6232, 0.3502, 0.5676], ["Hf", 0.534, 0.9572, 0.8711], ["O", 0.8517, 0.26, 0.7597], ["O", 0.9198, 0.4646, 0.3464], ["O", 0.9177, 0.8918, 0.9611], ["Hf", 0.8077, 0.7947, 0.26], ["O", 0.1777, 0.2824, 0.361], ["Hf", 0.3708, 0.5257, 0.7073], ["Hf", 0.2777, 0.8053, 0.5304], ["O", 0.1425, 0.8381, 0.8202], ["O", 0.8753, 0.719, 0.4262], ["O", 0.3484, 0.2155, 0.4985], ["O", 0.9541, 0.4866, 0.0735], ["O", 0.9466, 0.5774, 0.6221], ["O", 0.3574, 0.1643, 0.234], ["O", 0.9664, 0.905, 0.2038], ["O", 0.343, 0.319, 0.0742], ["Hf", 0.5785, 0.4973, 0.3031], ["Hf", 0.3168, 0.638, 0.2506], ["O", 0.705, 0.434, 0.1824], ["O", 0.6627, 0.5506, 0.4709], ["O", 0.6993, 0.0618, 0.8891], ["O", 0.4606, 0.6266, 0.3713], ["O", 0.1194, 0.7746, 0.606], ["O", 0.2231, 0.6216, 0.7727], ["Hf", 0.2735, 0.718, 0.9167], ["La", 0.3727, 0.2155, 0.7201], ["O", 0.4634, 0.4245, 0.5715], ["O", 0.8211, 0.6269, 0.8162], ["O", 0.1466, 0.6825, 0.1851], ["O", 0.0268, 0.476, 0.8179], ["O", 0.9852, 0.1671, 0.1945], ["O", 0.5891, 0.2763, 0.7295], ["Hf", 0.0325, 0.7954, 0.0718], ["O", 0.5647, 0.6098, 0.688], ["O", 0.4022, 0.7655, 0.1515], ["Hf", 0.2898, 0.4035, 0.451], ["O", 0.8195, 0.944, 0.3713], ["Hf", 0.4653, 0.1811, 0.0777], ["O", 0.6772, 0.6574, 0.2592], ["O", 0.1518, 0.034, 0.3398], ["O", 0.5614, 0.3137, 0.9875], ["O", 0.9906, 0.9878, 0.5279], ["O", 0.2708, 0.5551, 0.0155], ["Hf", 0.8684, 0.4561, 0.7465], ["Hf", 0.0417, 0.5469, 0.241], ["Hf", 0.4327, 0.4594, 0.9913], ["Hf", 0.9736, 0.0388, 0.3243], ["O", 0.4401, 0.6151, 0.8799], ["Hf", 0.8213, 0.9321, 0.8195], ["O", 0.2015, 0.537, 0.362], ["O", 0.2768, 0.7845, 0.3584], ["O", 0.3569, 0.6512, 0.5755], ["O", 0.7271, 0.4316, 0.8586], ["O", 0.427, 0.3823, 0.3321], ["O", 0.8126, 0.2815, 0.0187], ["Hf", 0.0969, 0.9559, 0.6948], ["O", 0.6697, 0.8195, 0.5178], ["Hf", 0.1969, 0.2509, 0.1721], ["O", 0.2388, 0.985, 0.5782], ["O", 0.1895, 0.0759, 0.8074]]}, "structure_after_r2scan": {"lattice_angstrom": [[10.839, -0.131, -0.184], [-0.131, 11.214, -0.062], [-0.184, -0.062, 11.545]], "sites_fractional": [["O", 0.4776, 0.0216, 0.3912], ["O", 0.4171, 0.0191, 0.0399], ["O", 0.9178, 0.8225, 0.6951], ["O", 0.5056, 0.027, 0.7033], ["O", 0.9133, 0.6766, 0.173], ["O", 0.4527, 0.8457, 0.5531], ["La", 0.9565, 0.1318, 0.9896], ["La", 0.3294, 0.9531, 0.2328], ["Hf", 0.8499, 0.866, 0.5316], ["O", 0.638, 0.3424, 0.3877], ["Hf", 0.8556, 0.5506, 0.4846], ["O", 0.0945, 0.1808, 0.6178], ["O", 0.6858, 0.8644, 0.1657], ["Hf", 0.0952, 0.4606, 0.9861], ["Hf", 0.6783, 0.2408, 0.8606], ["O", 0.2019, 0.8419, 0.0458], ["Hf", 0.5775, 0.7283, 0.1135], ["O", 0.0645, 0.6639, 0.9368], ["O", 0.1741, 0.0822, 0.0751], ["O", 0.4623, 0.5496, 0.1581], ["Hf", 0.9074, 0.1498, 0.6133], ["Hf", 0.253, 0.9838, 0.9487], ["Hf", 0.5344, 0.681, 0.5316], ["O", 0.6004, 0.8114, 0.9593], ["O", 0.5146, 0.1477, 0.9007], ["O", 0.7686, 0.0131, 0.6149], ["Hf", 0.0365, 0.6897, 0.7536], ["O", 0.6619, 0.8439, 0.7666], ["O", 0.9038, 0.1735, 0.4344], ["O", 0.2464, 0.4137, 0.6148], ["Hf", 0.7573, 0.4472, 0.0343], ["O", 0.381, 0.4006, 0.8274], ["O", 0.1433, 0.4212, 0.1676], ["O", 0.9625, 0.0478, 0.7665], ["La", 0.8043, 0.2734, 0.2733], ["O", 0.0972, 0.2835, 0.9987], ["Hf", 0.1907, 0.1427, 0.4794], ["O", 0.6027, 0.1749, 0.5156], ["O", 0.7998, 0.4035, 0.5844], ["Hf", 0.4963, 0.2017, 0.3598], ["O", 0.6458, 0.5908, 0.0046], ["O", 0.5987, 0.1836, 0.2125], ["O", 0.3768, 0.8651, 0.8709], ["Hf", 0.6413, 0.6752, 0.8406], ["Hf", 0.5757, 0.9886, 0.5498], ["Hf", 0.6193, 0.3535, 0.565], ["Hf", 0.5394, 0.9604, 0.8651], ["O", 0.8399, 0.2539, 0.7486], ["O", 0.9215, 0.4627, 0.3547], ["O", 0.9181, 0.8852, 0.9579], ["Hf", 0.809, 0.7905, 0.2644], ["O", 0.1777, 0.2804, 0.3593], ["Hf", 0.3596, 0.529, 0.7012], ["Hf", 0.2743, 0.8102, 0.5222], ["O", 0.1407, 0.8545, 0.8298], ["O", 0.8852, 0.7184, 0.4293], ["O", 0.3556, 0.2231, 0.5007], ["O", 0.9387, 0.4776, 0.078], ["O", 0.9588, 0.5742, 0.6308], ["O", 0.3582, 0.1658, 0.2258], ["O", 0.9688, 0.9, 0.2019], ["O", 0.3426, 0.3141, 0.0622], ["Hf", 0.5768, 0.5002, 0.3053], ["Hf", 0.3167, 0.6432, 0.2517], ["O", 0.7027, 0.4352, 0.194], ["O", 0.6702, 0.5603, 0.4702], ["O", 0.7284, 0.059, 0.8788], ["O", 0.4563, 0.6245, 0.3756], ["O", 0.126, 0.7888, 0.6183], ["O", 0.218, 0.6276, 0.7691], ["Hf", 0.2716, 0.7125, 0.9168], ["La", 0.3665, 0.2166, 0.7238], ["O", 0.4645, 0.4465, 0.5555], ["O", 0.8207, 0.6296, 0.8079], ["O", 0.1447, 0.6698, 0.1749], ["O", 0.0252, 0.4514, 0.8254], ["O", 0.9747, 0.1624, 0.2004], ["O", 0.5785, 0.2863, 0.7184], ["Hf", 0.0236, 0.7831, 0.0717], ["O", 0.5547, 0.612, 0.6938], ["O", 0.4078, 0.7722, 0.1572], ["Hf", 0.2923, 0.4096, 0.4459], ["O", 0.8214, 0.9402, 0.3713], ["Hf", 0.4786, 0.1939, 0.0764], ["O", 0.6713, 0.6603, 0.2572], ["O", 0.1558, 0.0306, 0.3448], ["O", 0.5735, 0.3428, 0.0022], ["O", 0.9969, 0.9874, 0.5331], ["O", 0.2628, 0.5476, 0.0034], ["Hf", 0.8656, 0.4509, 0.7488], ["Hf", 0.037, 0.5403, 0.2397], ["Hf", 0.4332, 0.468, 0.9885], ["Hf", 0.9745, 0.0344, 0.3221], ["O", 0.4404, 0.6263, 0.8882], ["Hf", 0.8272, 0.9249, 0.8122], ["O", 0.1975, 0.5399, 0.3586], ["O", 0.2711, 0.7892, 0.3526], ["O", 0.3435, 0.6524, 0.5703], ["O", 0.7284, 0.4249, 0.8576], ["O", 0.4218, 0.3796, 0.325], ["O", 0.7976, 0.2658, 0.0166], ["Hf", 0.1137, 0.9662, 0.6916], ["O", 0.6679, 0.8184, 0.515], ["Hf", 0.1953, 0.248, 0.1652], ["O", 0.2507, 0.9922, 0.5728], ["O", 0.2256, 0.0776, 0.8059]]}, "run_times": ["r²SCAN and HSE06 on the channel's crystal in our DFT code (8 atoms): 8 s on 16 vCPUs (Intel Xeon).", "melt, quench and vibrations of the glass with PET-MAD, 6 runs (106 atoms): 1,339 to 1,938 s each on 4 vCPUs (AMD EPYC).", "r²SCAN relaxation of the glass in our DFT code, 6 runs (106 atoms): 173 to 441 s each on 16 vCPUs (AMD EPYC, Intel Xeon).", "levels of the glass in our DFT code, once with HSE06 and twice with dielectric-dependent PBE0, 6 runs (106 atoms): 516 to 2,639 s each on 16 vCPUs (AMD EPYC, Intel Xeon).", "melt and quench of the insulator on the channel with PET-MAD, 10 runs (286 atoms): 1,060 to 1,628 s each on 16 vCPUs (AMD EPYC, Intel Xeon).", "r²SCAN relaxation of the stack in our DFT code, 10 runs (382 atoms): 290 to 804 s each on 16 vCPUs (AMD EPYC, Intel Xeon)."]}